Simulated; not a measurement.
{"formula": "BiZr4N2S", "space_group": "P-6m2", "property": "Bader charges", "method": {"name": "r²SCAN, with Bader's analysis of the density", "program": "our DFT code", "known_error": "In our tests on over 100 crystals, our DFT code's and VASP's mean charges of an element differed by 0.01 e in the median, and by about 0.3 e at most, in perchlorates, where our DFT code's match a calculation with all the electrons."}, "notes": ["Sites are numbered by element in the order of the structure's list, and are given only where an element's atoms differ by 0.05 e or more.", "A Bader charge is not an oxidation state: in a salt it's usually smaller, and in an alloy it also counts how the atoms share the space.", "Our own script averages the atoms' charges, and gives any maximum of the density on a bond between two like atoms of a non-metal or metalloid to those atoms.", "Electrons between the atoms, as in an electride, count as an atom's unless the density has a maximum there.", "The values leave out spin–orbit coupling."], "values": {"mean_charges_e": {"Bi": -1.04, "Zr": 1.61, "N": -1.98, "S": -1.44}, "charges_of_unlike_sites_e": {"Zr1": 1.71, "Zr2": 1.5}, "mean_basin_volumes_Å3": {"Bi": 29.4, "Zr": 13.8, "N": 13.1, "S": 21.7}}, "structure": {"cell": {"a": 3.46, "c": 12.77}, "sites": [["Bi", "1a", 0, 0, 0], ["Zr", "2g", 0, 0, 0.3586], ["Zr", "2h", "1/3", "2/3", 0.1804], ["N", "2i", "2/3", "1/3", 0.2694], ["S", "1d", "1/3", "2/3", 0.5]], "relaxed_in": "r²SCAN", "starting_structure": "a calculated one from the Open Quantum Materials Database"}, "ground_state": {"method": "r²SCAN", "program": "our DFT code", "energy_above_hull_meV_per_atom": 118, "magnetic_order": "none"}, "run_times": {"this_property": ["Our DFT code, r²SCAN single point with Bader charges (8 atoms, 784 k-points): 29 s on 4 vCPUs (Intel Xeon)."]}}